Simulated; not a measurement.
{"series": "ZrO2 with 4 X on cation sites and 2 anion vacancies, in a cell of 32 formula units, with the dopants clustered on neighbouring sites, stress-free", "what_changes": "the element X", "about": "These values are gathered from the members' own records, and the series may have further members that aren't given here. A pair of members is compared in the methods that have both. The methods disagree on it if two put it in opposite orders, each by more than any stated margin, and it's otherwise too close to tell if one is within that margin. Signs are counted likewise. A percentage is null where the mean size is within the margin. Agreement between methods doesn't show that they're right.", "quantities": [{"quantity": "the monoclinic (P2₁/c) phase's energy over the polar phase's, in meV per formula unit", "methods_and_checks": ["DFT, from structures that the learned potential PET-MAD proposed. Each semilocal functional has its own relaxations, and any other method is a single point on those of r²SCAN+rVV10. The nearest checks against measurements follow, for r²SCAN+rVV10. The tetragonal phase's energy over the monoclinic's at 0 K, against the heats of that change in hot HfO2 and ZrO2: 28% too high on 2 values (mark 30%); the change is 98% off. This missed our marks. Whether the dopants with which one lab found a high remanent polarisation (Y, La, Sr, Ba, Nd, Sm and Er) favour polar over monoclinic HfO2, at 6.25%, more than those with a low one (Al, Ga, In, Mg, Co and Ni): 42 of 42 pairs go the right way. This met our marks. The order within either group wasn't tested. Which way HfO2's phases move with more Y, Sr, Ba, Mg or Ce, against experiment: 5 of 6 go the right way. This met our marks. The wrong one is Mg's."], "members": [{"member": "Al", "r²SCAN": -35.8, "PBEsol": -39.4, "LDA": -25.3, "HSE06": -49.5}, {"member": "Y", "note": "Its own record lists a doubt. The cell that is listed as the polar phase is strongly distorted, and lies 29% of the way to the tetragonal phase.", "r²SCAN": -31.4, "PBEsol": -33.3, "LDA": -15.7, "HSE06": -45.7}, {"member": "La", "note": "The polar phase isn't kept in LDA. Its own record lists a doubt. The cell that is listed as the polar phase is strongly distorted, and lies 33% of the way to the tetragonal phase. Of two searches for the stress-free monoclinic phase, before any neutral vacancy was added, the less distorted cell was kept, which lay 17% of the way to another phase or variant. The other, at 31%, was 3 meV per formula unit lower in r²SCAN+rVV10.", "r²SCAN": -15.2, "PBEsol": -11.2, "HSE06": -26.8}]}, {"quantity": "the tetragonal (P4₂/nmc) phase's energy over the polar phase's, in meV per formula unit", "methods_and_checks": ["DFT, from structures that the learned potential PET-MAD proposed. Each semilocal functional has its own relaxations, and any other method is a single point on those of r²SCAN+rVV10. The nearest checks against measurements follow, for r²SCAN+rVV10. The tetragonal phase's energy over the monoclinic's at 0 K, against the heats of that change in hot HfO2 and ZrO2: 28% too high on 2 values (mark 30%); the change is 98% off. This missed our marks. Whether the dopants with which one lab found a high remanent polarisation (Y, La, Sr, Ba, Nd, Sm and Er) favour polar over monoclinic HfO2, at 6.25%, more than those with a low one (Al, Ga, In, Mg, Co and Ni): 42 of 42 pairs go the right way. This met our marks. The order within either group wasn't tested. Which way HfO2's phases move with more Y, Sr, Ba, Mg or Ce, against experiment: 5 of 6 go the right way. This met our marks. The wrong one is Mg's."], "members": [{"member": "Al", "r²SCAN": -10.3, "PBEsol": -12.5, "LDA": -17.3, "HSE06": -11.5}, {"member": "Y", "note": "Its own record lists a doubt. The cell that is listed as the polar phase is strongly distorted, and lies 29% of the way to the tetragonal phase.", "r²SCAN": -24.4, "PBEsol": -29.1, "LDA": -47.7, "HSE06": -22.8}, {"member": "La", "note": "The polar phase isn't kept in LDA. Its own record lists a doubt. The cell that is listed as the polar phase is strongly distorted, and lies 33% of the way to the tetragonal phase. The cell that is listed as tetragonal is so only on average. It has distorted with the cell's own period, and only 48% of the Hf and Zr that could have eight bonds keep them. An undistorted tetragonal phase would lie higher.", "r²SCAN": -30.4, "PBEsol": -33.2, "HSE06": -31.8}]}, {"quantity": "the polar phase's gap, in eV", "methods_and_checks": ["DFT, from structures that the learned potential PET-MAD proposed. Each semilocal functional has its own relaxations, and any other method is a single point on those of r²SCAN+rVV10. The gap counts a defect's level. The nearest checks against measurements follow. The HSE06 gap, against a film of Hf0.5Zr0.5O2: 6% too high on 1 value (mark 10%). This met our marks."], "members": [{"member": "Al", "r²SCAN+rVV10": 3.97, "r²SCAN": 4.01, "PBEsol": 3.52, "LDA": 3.52, "HSE06": 5.08}, {"member": "Y", "note": "Its own record lists a doubt. The cell that is listed as the polar phase is strongly distorted, and lies 29% of the way to the tetragonal phase.", "r²SCAN+rVV10": 4.24, "r²SCAN": 4.27, "PBEsol": 3.77, "LDA": 3.77, "HSE06": 5.37}, {"member": "La", "note": "The polar phase isn't kept in LDA. Its own record lists a doubt. The cell that is listed as the polar phase is strongly distorted, and lies 33% of the way to the tetragonal phase.", "r²SCAN+rVV10": 4.01, "r²SCAN": 4.04, "PBEsol": 3.57, "HSE06": 5.09}], "agreement": {"margin": 0.03, "all methods": {"on_each_member's_sign": {"agree": 3, "disagree": 0}, "on_each_pair's_order": {"agree": 2, "disagree": 0, "too_close_to_tell": 1}}, "r²SCAN against r²SCAN+rVV10": {"on_each_member's_sign": {"agree": 3, "disagree": 0}, "on_each_pair's_order": {"agree": 2, "disagree": 0, "too_close_to_tell": 1}, "mean_difference": 0.0333, "mean_absolute_difference_as_percent_of_the_mean_size": 0.8, "mean_absolute_difference_in_changes_between_members_as_percent_of_their_mean_size": 3.7}, "PBEsol against r²SCAN+rVV10": {"on_each_member's_sign": {"agree": 3, "disagree": 0}, "on_each_pair's_order": {"agree": 3, "disagree": 0}, "mean_difference": -0.453, "mean_absolute_difference_as_percent_of_the_mean_size": 11.1, "mean_absolute_difference_in_changes_between_members_as_percent_of_their_mean_size": 11.1}, "HSE06 against r²SCAN+rVV10": {"on_each_member's_sign": {"agree": 3, "disagree": 0}, "on_each_pair's_order": {"agree": 2, "disagree": 0, "too_close_to_tell": 1}, "mean_difference": 1.11, "mean_absolute_difference_as_percent_of_the_mean_size": 27.2, "mean_absolute_difference_in_changes_between_members_as_percent_of_their_mean_size": 18.5}, "LDA against r²SCAN+rVV10": {"on_each_member's_sign": {"agree": 2, "disagree": 0}, "on_each_pair's_order": {"agree": 1, "disagree": 0}, "mean_difference": -0.46, "mean_absolute_difference_as_percent_of_the_mean_size": 11.2, "mean_absolute_difference_in_changes_between_members_as_percent_of_their_mean_size": 7.4}}}, {"quantity": "the barrier to uniform reversal across the cation planes, in meV per formula unit", "methods_and_checks": ["DFT, from structures that the learned potential PET-MAD proposed. Each semilocal functional has its own relaxations, and any other method is a single point on those of r²SCAN+rVV10. A barrier is its top over the starting state, so it leaves out the larger climb from any lower structure on the way. Barriers have no measured values. The nearest checks against measurements follow, for r²SCAN+rVV10. The steepest slope of a uniform reversal's energy against its polarisation, on the route where it's least, against the coercive fields along c of (111) HfO2 films with Ce, Y or Zr: 7.7 times as large on 5 values (mark 50%). This missed our marks. Films switch by nuclei and moving walls."], "members": [{"member": "Al", "note": "Its own record lists a doubt. In LDA, the reversed state of the route across the cation planes relaxed to a structure nearer to the tetragonal phase.", "r²SCAN+rVV10": 132.3, "r²SCAN": 147.5, "PBEsol": 133.2, "HSE06": 164.9}, {"member": "Y", "note": "Its own record lists a doubt. The cell that is listed as the polar phase is strongly distorted, and lies 29% of the way to the tetragonal phase. In LDA, the reversed state of the route across the cation planes relaxed to a structure nearer to the tetragonal phase.", "r²SCAN": 167.0, "PBEsol": 156.9, "HSE06": 183.4}, {"member": "La", "note": "No value, as the reversed state relaxed to a structure nearer to the tetragonal phase."}]}, {"quantity": "the barrier on the lowest free path found, in meV per formula unit", "methods_and_checks": ["DFT, from structures that the learned potential PET-MAD proposed. Each semilocal functional has its own relaxations, and any other method is a single point on those of r²SCAN+rVV10. A barrier is its top over the starting state, so it leaves out the larger climb from any lower structure on the way. On a free path the rows of atoms needn't reverse in step, so its barrier depends on the cell's size. The main method is r²SCAN+rVV10. The other methods have only the saddle that is highest in the main one. Barriers have no measured values. The nearest checks against measurements follow, for r²SCAN+rVV10. The steepest slope of a uniform reversal's energy against its polarisation, on the route where it's least, against the coercive fields along c of (111) HfO2 films with Ce, Y or Zr: 7.7 times as large on 5 values (mark 50%). This missed our marks. Films switch by nuclei and moving walls."], "members": [{"member": "Al", "note": "Not every route had a reversed state to search towards.", "r²SCAN+rVV10": 28.9, "r²SCAN": 27.0, "PBEsol": 29.1, "LDA": 32.0, "HSE06": 25.4}, {"member": "Y", "note": "Not every route had a reversed state to search towards. Its own record lists a doubt. The cell that is listed as the polar phase is strongly distorted, and lies 29% of the way to the tetragonal phase.", "r²SCAN": 48.4, "PBEsol": 45.0, "LDA": 48.5, "HSE06": 51.8}, {"member": "La", "note": "No value, for a reason that its own record gives."}]}, {"quantity": "the polarisation that reverses across the cation planes, in μC/cm²", "methods_and_checks": ["DFT, from structures that the learned potential PET-MAD proposed. Each semilocal functional has its own relaxations, and any other method is a single point on those of r²SCAN+rVV10. The nearest checks against measurements follow, for r²SCAN+rVV10. The polarisation by the tetragonal route, against spontaneous ones inferred from Y-doped HfO2 films: 12% off on 3 values (mark 20%). This met our marks. That polarisation, against √3 times the remanent one of (111) HfO2 films with Ce, Y or Zr: 2.1 times as large on 5 values (mark 20%); the changes are 46% off; 2 of 2 go the right way. This missed our marks. A remanent value counts only the part of a film that is polar and switches."], "members": [{"member": "Al", "note": "Its own record lists a doubt. In LDA, the reversed state of the route across the cation planes relaxed to a structure nearer to the tetragonal phase.", "r²SCAN+rVV10": 82.1, "r²SCAN": 83.3, "PBEsol": 80.4}, {"member": "Y", "note": "Its own record lists a doubt. The cell that is listed as the polar phase is strongly distorted, and lies 29% of the way to the tetragonal phase. In LDA, the reversed state of the route across the cation planes relaxed to a structure nearer to the tetragonal phase.", "r²SCAN": 73.7, "PBEsol": 73.1}, {"member": "La", "note": "No value, as the reversed state relaxed to a structure nearer to the tetragonal phase."}]}]}